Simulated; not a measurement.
{"formula": "Sr3OsN3", "space_group": "P6_3/m", "property": "relaxed structure and formation energy", "method": {"name": "r²SCAN", "program": "dft", "known_error": "On compounds other than oxides and halides in our tests, it missed measured formation enthalpies by 0.06 eV per atom and volumes by 1.6% on average. Its competing phases and elements may have used any of our builds. Put on one zero, their energies agreed within 0.13 meV per atom in nine of ten, but about one magnetic run in fifty ended in another state."}, "notes": ["A learned potential took the relaxation's first steps, and DFT finished it. No distortion of lower symmetry was looked for, except any that an order of spins or orbitals brings, so the crystal may be unstable against one.", "The values with spin–orbit coupling rest on a further run, with no atom moved and the spins started along c. All the others leave it out.", "The hull is built from a list of measured and predicted phases of these elements, in the same method. Most of those were relaxed by a learned potential and then loosely by DFT, which in a few left the potential's cell as it was.", "In our tests the cohesive energies of 22 transition metals missed by 0.4 eV per atom on average, and a compound carries its elements' errors in proportion.", "The formation energy is relative to fcc Sr (ferromagnetic in r²SCAN, unlike the real metal; the moments lower that metal by about 8 meV per Sr atom), hcp Os and N₂ molecules.", "Our list of phases has no other structure of this formula, so none was compared.", "The relaxed crystal is itself among the listed phases, one from the Materials Project.", "The magnetic orders were compared without spin–orbit coupling, which is strong on Os, and can change which is lowest.", "r²SCAN can choose the wrong magnetic order, or give one to a crystal that really has none."], "caution": "Some of these results are doubtful; see the notes after them.", "structure": {"cell": {"a": 7.769, "c": 5.315}, "sites": [["Sr", "6h", 0.3569, 0.0966, 0.25], ["Os", "2c", "1/3", "2/3", 0.25], ["N", "6h", 0.1072, 0.6897, 0.25]], "relaxed_in": "r²SCAN", "before_relaxation": {"source": "a calculated one from the Materials Project", "space_group": "P6_3/m", "cell": {"a": 7.797, "c": 5.314}, "sites": [["Sr", "6h", 0.3571, 0.0965, 0.25], ["Os", "2c", "1/3", "2/3", 0.25], ["N", "6h", 0.107, 0.6898, 0.25]]}}, "values": {"formation_energy_eV_per_atom": -0.736, "energy_above_hull_meV_per_atom": 0, "cohesive_energy_eV_per_atom": 4.72, "band_gap_eV": 0.14, "gap_is_direct": false, "least_direct_gap_eV": 0.2, "density_g_per_cm3": 5.92, "volume_Å3_per_atom": 19.84, "magnetic_order": "antiferromagnetic", "kind_of_order_is_decided_in_this_method": true, "net_moment_μB_per_formula_unit": 0.0, "formation_energy_with_spin_orbit_eV_per_atom": -0.731, "band_gap_with_spin_orbit_eV": 0.13, "dimensions_of_bonding": 3, "is_polar": false, "nearest_neighbours_Å": {"Os–N": 1.85, "Sr–N": 2.69}, "neighbours": {"Sr": "5 N (3 at 2.69, 1 at 2.76 and 1 at 2.89 Å)", "Os": "3 N at 1.85 Å [OsN₃ trigonal plane]", "N": "1 Os at 1.85 Å and 5 Sr (3 at 2.69, 1 at 2.76 and 1 at 2.89 Å)"}, "shortest_distances_of_other_pairs_Å": {"Sr–Os": 3.25, "Sr–Sr": 3.64}, "lowest_mixture_of_other_formulas": [{"formula": "Sr8Os3N9", "space_group": "P2_1/c", "share_of_atoms": 0.476, "formation_energy_eV_per_atom": -0.726, "structure_is_by_analogy": true}, {"formula": "Sr8Os3N8", "space_group": "C2/m", "share_of_atoms": 0.452, "formation_energy_eV_per_atom": -0.714, "structure_is_by_analogy": true}, {"formula": "Sr2N", "space_group": "R-3m", "share_of_atoms": 0.071, "formation_energy_eV_per_atom": -0.683, "structure_is_from": "the Materials Project"}], "energy_above_that_mixture_meV_per_atom": -18}, "notes_on_the_results": {"notes": ["Through its 5 N, Sr shares edges with 6 Sr and 1 Os, and corners with 8 Sr (Sr–N–Sr 85 to 171°) and 3 Os. Through its 3 N, Os shares edges with 3 Sr, and corners with 9 Sr.", "The band gap is indirect, from A to L. The least direct gap lies at A.", "Spin–orbit coupling changes the gap by at most a third, and on average narrows the direct gaps by under a third of the least one, so the bands are taken not to be inverted by it.", "Calculated moments can open a gap as narrow as this crystal's in one that is really a metal, as r²SCAN's do in TaSe₂, though a real gap may also be wider."]}, "run_times": {"relaxation_and_ground_state": ["r²SCAN single point, 2 runs (14 atoms): 13 s (45 k-points, spin-polarised) and 14 s (200 k-points, light settings) on 4 vCPUs (Intel Xeon).", "r²SCAN single point, 8 runs (spin-polarised): from 5 s (14 atoms, 200 k-points, light settings) to 50 s (28 atoms, 144 k-points, light settings) on 16 vCPUs, summing to 2.0 min.", "r²SCAN relaxation, 3 runs (14 atoms, spin-polarised): from 7 s to 17 s (both of those: 96 k-points, 5 steps) on 16 vCPUs, summing to 41 s.", "r²SCAN single point with band energies, 2 runs (14 atoms, 175 k-points, spin-polarised): 33 s (bands at 24 k-points) and 40 s (bands at 84 k-points) on 16 vCPUs (Intel Xeon).", "r²SCAN single point with band energies (14 atoms, 80 k-points, bands at 9 k-points, spin-polarised): 33 s on 4 vCPUs (Intel Xeon).", "r²SCAN+SOC single point with band energies, 2 runs (14 atoms, 80 k-points): 13 s (with a search for the band edges over many further k-points) and 29 s (bands at 9 k-points) on 16 vCPUs.", "Together these used 77 vCPU-minutes."]}}